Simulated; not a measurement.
{"formula": "CuInO2", "space_group": "R-3m", "property": "point defect", "of": {"defect": "In on Cu's site"}, "method": {"name": "r²SCAN supercell at one k-point, searched from several starting structures in PBEsol, relaxed in VASP, given its energies by single points in our DFT code, corrected for its size, and set against HSE06's band edges", "program": "VASP 6.6.1 for the supercells' structures, with our DFT code for their energies, our DFT code for the band edges and the permittivity, and pydefect 0.10.1 for the correction", "known_error": "This sort of defect wasn't checked systematically, but donors' levels deeper than 0.1 eV were 0.4 eV from measured ones on average, and anion vacancies' 0.6 eV; formation energies were 0.5 eV off for Schottky and Frenkel pairs, nearly all in halides, and a like calculation of neutral oxygen vacancies was 0.8 eV off. All those tests but the oxygen vacancies' had VASP's energies for the supercells, and not our DFT code's. The cells weren't relaxed again in our DFT code, which would usually change the energies only slightly. A capture's relaxation and emission peak are more sensitive to that."}, "notes": ["Charges from +2 to 0 were calculated, in a supercell of 64 atoms whose images lie 9.6 Å apart. There, at one mean-value k-point, away from Γ, VASP relaxed six defect structures with PBEsol, and then, with r²SCAN, the best at each charge that the defect held. A relaxation stops, often at its first step in the second functional, once it is predicted to gain under 4 meV more in the first or 8 meV in the second, and that gain is counted. One that runs out of steps may have up to 50 meV left. The size correction (after Kumagai and Oba) uses a static permittivity of 6.7 to 9.0 by axis.", "O₂ is taken as no richer than at 1000 K and 1 bar, and all else is at 0 K.", "The remaining notes are on the crystal's structure and ground state.", "r²SCAN binds monovalent Cu in oxides too weakly against divalent Cu and the metal, by about 0.1 eV for each Cu atom in our test against measurement. So it makes Cu₂O unstable against CuO and Cu, though the real one is stable.", "r²SCAN puts Cu's and Ag's filled d levels too high, so such a compound's gap is typically 0.8 to 1.5 eV too narrow, and can close."], "caution": "Some of these results are doubtful; see the notes after them.", "values": {"host_band_gap_eV": 1.69, "stable_charges": [2, 1, 0], "further_charges_may_be_stable": true, "transition_levels": [{"charges": "+2/+1", "above_valence_band_eV": 0.52, "below_conduction_band_eV": 1.17}, {"charges": "+1/0", "above_valence_band_eV": 1.19, "below_conduction_band_eV": 0.5}], "formation_energy_with_fermi_level_at_valence_band_top_eV": {"+2": 0.73, "+1": 1.24, "0": 2.43}, "formation_energy_with_fermi_level_in_mid_gap_eV": 2.09, "growth_for_these_energies": {"favours_the_defect": "most", "chemical_potentials_from_elements_at_0_K_eV": {"In": -2.31, "Cu": 0.0}, "in_equilibrium_with": ["the phases into which the crystal would decompose, in its place", "elemental Cu", "solid In₂O₃ from the Materials Project"]}, "unpaired_electrons": {"+2": 0, "+1": 1, "0": 0}, "capture_of_a_carrier": {"charge_before": 2, "captures": "electron", "zero_phonon_line_eV": 1.17, "relaxation_energy_eV": 0.26, "mean_phonon_energy_meV": 60, "huang_rhys_factor": null, "classical_barrier_to_nonradiative_capture_eV": null, "emission_peak_if_radiative_eV": 0.91, "emission_width_at_300_K_eV": 0.33}}, "structure": {"cell": {"a": 3.307, "c": 17.318}, "sites": [["Cu", "3a", 0, 0, 0], ["In", "3b", 0, 0, 0.5], ["O", "6c", 0, 0, 0.1056]], "relaxed_in": "r²SCAN", "starting_structure": "a measured one from the Crystallography Open Database"}, "ground_state": {"method": "r²SCAN", "program": "our DFT code", "energy_above_hull_meV_per_atom": 21, "magnetic_order": "none"}, "notes_on_the_results": {"notes": ["Aligned by the mean electrostatic potential, HSE06's valence-band top lies 0.78 eV below r²SCAN's, and its conduction-band bottom 0.20 eV above r²SCAN's, whose gap is 0.70 eV with the supercell's settings. Unless it is said below, a deep level stays put while those edges move, so its depth changes by that edge's shift.", "The formation energies and levels are from single points in our DFT code with r²SCAN, at the same k-point, on the structures that VASP relaxed: the perfect cell's and the defect's at charges of +2, +1 and 0. The elements' energies are our DFT code's too, as the chemical potentials are. The structures, the spins, the orbitals that decide which states count and the relaxation that follows a capture are VASP's. So are r²SCAN's own gap and band edges above.", "At a charge of +2, it has 2 O at 2.03 Å, where Cu had 2 O at 1.83 Å, and lies 0.9 Å off the site. At a charge of +1, with one unpaired electron and 50% of the atoms' spin on two Cu and one In, it has 2 O at 2.09 Å, where Cu had 2 O at 1.83 Å, and lies 0.9 Å off the site. At a charge of 0, it has 2 O at 2.15 Å, where Cu had 2 O at 1.83 Å, and lies 0.9 Å off the site.", "These energies put the crystal 21 meV per atom above its competing phases of other formulas, which is within the functional's error, so it is taken as level with them, which narrows the chemical potentials' range or fixes them.", "At a charge of +2 the defect can capture an electron from the conduction-band bottom, which frees 1.17 eV. The atoms then move, and give 0.26 eV to phonons, so the emission peaks at 0.91 eV. Of that relaxation, 0.13 eV is the correction for the cell's size, mostly for the ions' polarisation beyond it. The motion and its forces are only those within the cell. By the forces that set off that motion, the phonons' mean energy is 60 meV. That makes the band 0.30 eV wide at half its height in the cold, and 0.33 eV at 300 K. The classical barrier to capture and the Huang–Rhys factor are too sensitive to the small forces that were left on the initial structure to be given. Any error in HSE06's gap passes into these energies. Stiff modes rule the phonons' mean energy, so a Huang–Rhys factor made from it would be a lower bound. In our tests in GaN, this method's emission peaks were 0.15 to 0.9 eV too low.", "No run was made at a negative charge, since the search stops where PBEsol shows no level of the defect's own for more electrons, so such a state isn't ruled out.", "The level (+2/+1) lies inside r²SCAN's own valence band, and would leave the gap if it moved with that edge to HSE06's. Only the nearest neighbours are listed, so longer bonds may be left out."]}, "run_times": {"this_property": ["Our DFT code, r²SCAN single point, 5 runs: from 5 s (4 atoms, 196 k-points) to 95 s (64 atoms, 1 k-point, spin-polarised, charged cell) on 4 vCPUs, summing to 3.0 min.", "Our DFT code, HSE06 single point with band energies (4 atoms, 256 k-points, bands at 2 k-points): 20 s on 16 vCPUs (AMD EPYC).", "Our DFT code, r²SCAN single point with band energies (4 atoms, 432 k-points, bands at 4 k-points): 5 s on 4 vCPUs (AMD EPYC).", "Our DFT code, r²SCAN DFPT Γ-point phonons, permittivity and Born charges with their ground state (4 atoms, 500 k-points, further k-points of its own for the field's response): 23 s on 16 vCPUs (AMD EPYC).", "pydefect, finite-size charge corrections, 9 runs: 2 to 3 s each on 4 vCPUs (AMD EPYC), summing to 20 s.", "Its runs, timed or not, include those on the perfect crystal, and any on an element, but not those behind its hull of competing phases."]}}